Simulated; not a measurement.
{"formula": "Ag2AuZnGa", "space_group": "P2_1/m", "property": "optical response and colour of a metal", "method": {"name": "r²SCAN", "program": "dft", "known_error": "In our tests on 21 metals, its reflectance near 633 nm missed the measured one by 4 percentage points in the median, but by 19 to 28 in copper, TiN and AuAl₂, and in an earlier test by 38 in VN."}, "notes": ["The spectrum is that of independent particles, without local fields or spin–orbit coupling. The free electrons' damping isn't calculated, but taken as 0.1 eV. The transitions between bands are smeared by 0.1 eV, and their lifetimes, which would smooth peaks and dips, are left out.", "A reflectance is a flat surface's at normal incidence, and the colour is that of its mirror reflection in daylight. They and ε are means over polarisations. The film is free-standing and has that mean ε, and the sunlight is AM1.5G. The sphere is far smaller than the wavelength, and a value for a range is a mean over photon energy.", "r²SCAN puts the filled d bands of Ag and Au too high, so any transitions from them begin too low, in a true metal by some tenths of an eV.", "The lowest plasmon is taken as the first energy at which ε₁ rises through zero with an ε₂ under 2, or under 5 if that zero is sharp. The strongest peak of energy loss can lie far higher. Over 8 eV ε₁ often grazes zero, so the plasmon can be many eV wide, and another zero could have counted. Its energy hasn't been tested against measurement."], "values": {"unscreened_plasma_energy_of_free_electrons_eV": 6.8, "least_unscreened_plasma_energy_over_polarisations_eV": 5.96, "polarisation_of_plasmon_and_onset": "in the direction in which the crystal conducts best", "lowest_plasmon_eV": 10.69, "interband_onset_eV": null, "reflectance_percent": {"450 nm": 70, "550 nm": 69, "633 nm": 69, "650 nm": 70}, "permittivity_at_633_nm": {"ε1": -13, "ε2": 20}, "interband_ε2": {"0.5 eV": 104, "0.75 eV": 69, "1 eV": 39, "1.25 eV": 30, "1.5 eV": 21, "2 eV": 19, "3 eV": 9.3, "5 eV": 3.8}, "plasmonic_quality_−ε1/ε2_at_633_nm": 0.67, "colour_CIELAB": {"L*": 87, "a*": 0, "b*": -1, "C*": 1}, "sunlight_absorbed_by_an_opaque_piece_percent": 24, "daylight_through_a_10_nm_film_percent": 20, "width_of_hyperbolic_range_eV": 0.0, "absorption_of_a_small_sphere_in_water_um2_per_um3": {"400 to 700 nm": 13, "700 to 1350 nm": 2.9}, "mean_interband_ε2_from_800_to_2500_nm": 48}, "structure": {"cell": {"a": 4.965, "b": 4.601, "c": 7.563, "beta": 108.24}, "sites": [["Ag", "2e", 0.1688, 0.25, 0.496], ["Ag", "2e", 0.7455, 0.25, 0.6993], ["Au", "2e", 0.3384, 0.25, 0.9017], ["Zn", "2e", 0.575, 0.25, 0.3001], ["Ga", "2e", 0.9642, 0.25, 0.107]], "relaxed_in": "r²SCAN", "starting_structure": "a calculated one from the Alexandria database"}, "ground_state": {"method": "r²SCAN", "program": "dft", "energy_above_hull_meV_per_atom": 72, "magnetic_order": "none"}, "notes_on_the_results": {"notes": ["The free electrons' plasma energy is 6.80 eV (7.9 along b, 6.3 at 22° from c and 6.0 at 40° from a). The plasmon is given for light polarised in the direction in which the crystal conducts best. With the transitions between bands, the lowest plasmon lies at 10.69 eV, where that polarisation's ε₁ rises through zero and ε₂, with the free electrons' part, is 1.8.", "For light polarised in the direction in which the crystal conducts best, the ε₂ of the transitions between bands is already over 1 at 0.3 eV, the lowest energy that is looked at, so no onset is given. A clear window, in which it stays under 1 just above the plasmon, is looked for only where the plasmon lies under 5 eV.", "At 633 nm, by axis, ε is −18 + 16i along b, −12 + 23i at 4° from a and −9.6 + 20i nearly perpendicular to the ab plane. Depending on the polarisation, the reflectance runs from 65 to 75%, a contrast of 10 points.", "The absorption of a small sphere of it in water has no strong, clear peak between 0.5 and 5 eV, but rises to 131 μm² per μm³ by 5 eV. The sphere's plasmon needs ε₁ near −3.5 and a small ε₂."]}, "run_times": {"this_property": ["r²SCAN single point with independent-particle optics (10 atoms, 378 k-points, 189-point k-mesh for the optics, 134 bands, k·p interpolation between the k-points): 36 s on 16 vCPUs (AMD EPYC)."]}}